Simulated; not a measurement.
{"material": "amorphous SiO₂/largely crystalline HfO₂ with an oxide layer of 75% U and 25% B", "family": "dipole layers between amorphous silica and largely crystalline hafnia", "design": {"dopant": "U", "codopant": "B", "share": 25}, "added_cations_1e14_per_cm2": {"B": 1.81, "U": 5.44}, "method": "Learned potentials made this structure. NEP89 quenched the two films, and PET-MAD relaxed them, and then, with every mass set to 25 u, melted the middle of the stack at 5000 K, held it at 3200 K for 4.5 ps, cooled it to 1400 K in 9 ps and then to 100 K, and relaxed it. r²SCAN at 500 eV (PAW, Γ point, dipole correction) then relaxed it for up to 12 steps, towards 0.12 eV/Å. Atoms tagged 0 stayed where the potentials put them, and those tagged 2 moved as one body. The undoped stacks' and crystalline oxides' values were calculated beforehand in the DFT code, with the same PAW files. A threshold shift is the vacuum step of a blank, which is the same stack with a layer of HfO₂, less this stack's.", "check_against_measurements": "This method missed its check: for six elements, differences between mean shifts were 0.32 V off, where 0.25 was allowed and predicting no change gives 0.44. That supports a large change's direction, and not its size. The other quantities are unchecked. No measured shift was compared for B. No measured shift was compared for U.", "limits": "There is no silicon channel, gate metal or fixed charge, and the layer was put at the interface by hand. The potentials have no explicit long-range electrostatics. PET-MAD's energies favour large dipoles more than r²SCAN's do, so it probably exaggerates differences between layers. The slab's free faces can set its gap. The melt's height is fixed by an assumed volume for each oxide, which the added thickness mostly repeats.", "note": "This is one small glass. Its step scatters from glass to glass by 0.6 to 1.2 V, depending on the layer, so only the mean of many is a prediction. A state's shares are as the DFT code divides it among the atoms, and another division would give other shares.", "zero_of_the_shifts": "The blank only adds HfO₂ to HfO₂, which should shift nothing, yet its vacuum step lies 0.26 ± 0.05 V from that of the stack with no layer, for an unknown cause. So the zero of these shifts is unsure by about that much, and those from the blank were mostly more negative than the measured ones.", "threshold_shift_of_all_cells_V": {"mean": -0.336, "standard_error": 0.064, "cells": 117, "mean_from_the_stack_with_no_layer": -0.076}, "r2SCAN": {"vacuum_step_hafnia_less_silica_eV": -1.506, "slab_gap_eV": 1.539, "highest_filled_state_shares": {"Si": 0.0, "O": 0.95, "Hf": 0.04, "U": 0.01, "B": 0.0}, "lowest_empty_state_shares": {"Si": 0.0, "O": 0.12, "Hf": 0.01, "U": 0.87, "B": 0.0}, "threshold_shift_V": -0.347, "largest_force_left_eV_per_angstrom": 0.392, "dopants": {"B": {"effective_coordination_number": 3.0, "oxygen_bond_angstrom": 1.362, "share_of_its_oxygens_on_Si": 0.33, "share_of_its_oxygens_on_Hf": 0.33}, "U": {"effective_coordination_number": 4.42, "oxygen_bond_angstrom": 2.018, "share_of_its_oxygens_on_Si": 0.19, "share_of_its_oxygens_on_Hf": 0.46}}, "Si_O_Si_bridges": 44, "oxygens_on_one_Si": 8, "O_O_bonds": 0}, "structure_from_the_learned_potentials": {"cell_angstrom": [10.5, 10.5, 30.0], "elements": "Si Si Si O O O O O Si O O O O O O O O O Si O Si O O O Si O O O O O Si O Si O O Si Si O Si Si Si O O O Si O O O Si O O Si O Si Si O O O O O O O O Si O O O Si Si O Si Si Hf O O Hf Hf O Hf O O O O O O Hf O Hf O Hf Hf O O Hf Hf O O O O Hf O O Hf O O O O Hf Hf Hf O Hf O O O O O Hf O O O O O Hf O Hf Hf O Hf O O O Hf O Hf O O O O O Hf O O O O O U O O O O B B O U O O O O U O O O O U U O O O O O O U", "tags": "10100011001001011011010010101011010110001111011001101101000110010101100012212221222112122222121212221112112111221111212111212122111122222121112111111111111111111111111111111", "positions_angstrom": [[5.273, 9.371, 10.781], [5.356, 6.507, 5.935], [5.519, 1.547, 9.327], [4.18, 5.397, 5.774], [1.628, 4.806, 5.703], [1.114, 8.47, 7.869], [4.856, 2.172, 10.708], [3.951, 4.031, 12.285], [8.049, 5.33, 6.147], [6.78, 2.412, 8.6], [0.115, 5.361, 15.251], [6.089, 2.103, 6.083], [2.906, 4.525, 7.999], [0.151, 1.669, 12.727], [0.042, 10.028, 6.071], [0.166, 4.021, 11.75], [6.382, 4.444, 11.346], [6.75, 5.894, 5.342], [2.984, 5.583, 9.204], [5.978, 9.353, 12.237], [1.043, 8.726, 6.277], [5.52, 8.04, 9.846], [2.514, 9.02, 5.718], [9.442, 9.755, 8.403], [0.544, 1.9, 9.497], [4.476, 9.098, 7.621], [3.619, 9.44, 10.883], [7.927, 3.803, 6.656], [1.624, 9.986, 12.541], [8.487, 1.21, 6.852], [0.455, 4.591, 10.266], [1.564, 1.121, 10.485], [0.017, 8.71, 9.027], [3.098, 6.139, 14.487], [3.513, 2.834, 6.062], [1.553, 1.039, 12.133], [9.724, 2.669, 11.808], [0.571, 7.324, 5.617], [4.574, 1.642, 6.435], [4.758, 7.742, 8.455], [4.318, 2.461, 12.25], [9.647, 1.951, 10.331], [5.909, 0.067, 9.863], [2.935, 1.71, 12.618], [0.358, 5.767, 6.056], [1.058, 3.406, 9.36], [0.953, 8.906, 10.334], [5.62, 6.753, 7.518], [9.351, 6.058, 8.582], [1.63, 5.697, 10.12], [9.427, 4.968, 9.764], [4.083, 9.208, 6.041], [4.308, 5.212, 10.035], [3.519, 7.022, 13.231], [9.804, 0.37, 7.275], [9.576, 7.447, 9.348], [4.896, 7.964, 5.316], [0.142, 5.61, 7.677], [4.504, 1.344, 8.039], [5.374, 2.264, 13.489], [4.79, 6.437, 12.374], [0.369, 1.413, 7.979], [4.37, 0.25, 5.617], [4.906, 5.074, 11.511], [9.456, 5.36, 5.32], [2.363, 7.51, 12.201], [3.315, 7.041, 8.622], [2.159, 8.933, 11.43], [5.406, 1.819, 15.081], [8.207, 6.273, 7.468], [3.06, 4.377, 6.375], [7.349, 2.369, 7.064], [9.926, 7.684, 19.426], [9.856, 5.212, 24.628], [6.359, 8.019, 24.683], [8.046, 10.103, 20.545], [1.11, 9.17, 24.252], [9.858, 10.462, 24.629], [8.107, 3.919, 24.257], [7.576, 9.982, 14.822], [1.108, 7.7, 22.862], [1.106, 5.176, 22.67], [2.857, 5.212, 24.623], [1.111, 8.911, 18.931], [8.175, 8.612, 19.086], [2.858, 1.336, 23.153], [9.958, 3.788, 20.77], [8.11, 9.169, 24.256], [6.355, 2.769, 24.684], [6.357, 1.333, 23.159], [1.107, 3.92, 24.251], [8.105, 2.448, 22.87], [7.988, 0.984, 18.956], [2.859, 6.586, 23.153], [8.124, 4.93, 20.635], [4.616, 10.425, 22.671], [2.791, 1.051, 21.043], [2.859, 8.022, 24.679], [4.613, 5.176, 22.672], [4.608, 3.92, 24.254], [2.221, 1.72, 17.054], [0.808, 0.965, 18.997], [1.13, 10.275, 20.602], [8.108, 7.699, 22.867], [1.165, 6.283, 19.134], [6.276, 3.784, 20.895], [8.107, 5.173, 22.673], [6.115, 8.328, 18.465], [7.97, 0.534, 16.727], [9.757, 2.341, 19.236], [4.61, 7.7, 22.865], [9.856, 1.334, 23.156], [2.81, 9.031, 20.876], [0.586, 3.869, 18.491], [6.847, 1.899, 15.822], [6.443, 6.261, 20.972], [8.107, 10.424, 22.674], [6.401, 2.393, 19.491], [6.357, 5.21, 24.63], [9.744, 1.138, 20.979], [8.709, 6.0, 18.99], [9.538, 9.687, 16.693], [1.106, 10.425, 22.669], [1.19, 4.831, 20.533], [9.861, 8.021, 24.679], [4.427, 10.349, 20.49], [4.612, 9.17, 24.254], [1.106, 2.449, 22.862], [2.842, 7.704, 19.331], [6.175, 9.185, 20.402], [6.362, 1.088, 21.036], [9.886, 9.123, 20.866], [6.359, 6.583, 23.157], [4.608, 2.45, 22.864], [9.857, 6.585, 23.155], [6.358, 10.46, 24.632], [2.859, 10.462, 24.622], [4.533, 6.558, 18.918], [2.856, 2.772, 24.677], [2.71, 7.161, 17.128], [4.733, 5.181, 20.453], [4.445, 2.648, 16.099], [9.858, 2.771, 24.681], [5.632, 5.324, 15.5], [2.928, 3.893, 20.0], [10.277, 7.23, 17.285], [0.558, 5.495, 17.076], [8.045, 3.506, 19.091], [8.185, 3.065, 12.066], [9.717, 1.677, 17.153], [7.611, 7.212, 14.666], [7.572, 4.304, 12.0], [7.977, 5.904, 17.817], [6.558, 9.884, 17.374], [4.223, 6.212, 16.372], [1.749, 9.819, 15.705], [9.872, 6.367, 21.06], [4.646, 1.379, 18.984], [5.254, 7.991, 16.305], [3.47, 2.888, 17.948], [8.595, 5.155, 16.866], [8.065, 5.391, 12.642], [2.927, 6.301, 21.002], [5.118, 3.923, 18.597], [5.975, 9.07, 14.433], [8.117, 5.426, 14.745], [2.761, 4.603, 16.984], [4.198, 8.357, 13.932], [8.456, 3.694, 14.693], [4.931, 0.262, 14.968], [4.197, 9.15, 18.8], [6.82, 6.536, 17.7], [0.74, 0.119, 16.962]]}, "structure_after_r2SCAN": {"cell_angstrom": [10.5, 10.5, 30.0], "elements": "Si Si Si O O O O O Si O O O O O O O O O Si O Si O O O Si O O O O O Si O Si O O Si Si O Si Si Si O O O Si O O O Si O O Si O Si Si O O O O O O O O Si O O O Si Si O Si Si Hf O O Hf Hf O Hf O O O O O O Hf O Hf O Hf Hf O O Hf Hf O O O O Hf O O Hf O O O O Hf Hf Hf O Hf O O O O O Hf O O O O O Hf O Hf Hf O Hf O O O Hf O Hf O O O O O Hf O O O O O U O O O O B B O U O O O O U O O O O U U O O O O O O U", "tags": "10100011001001011011010010101011010110001111011001101101000110010101100012212221222112122222121212221112112111221111212111212122111122222121112111111111111111111111111111111", "positions_angstrom": [[5.242, 9.401, 10.715], [5.356, 6.507, 5.935], [5.523, 1.562, 9.314], [4.18, 5.397, 5.774], [1.628, 4.806, 5.703], [1.114, 8.47, 7.869], [4.867, 2.184, 10.704], [3.998, 4.069, 12.29], [8.049, 5.33, 6.147], [6.78, 2.412, 8.6], [-0.086, 5.516, 14.84], [6.089, 2.103, 6.083], [2.906, 4.525, 7.999], [0.172, 1.682, 12.728], [0.042, 10.028, 6.071], [0.228, 4.007, 11.721], [6.416, 4.481, 11.362], [6.75, 5.894, 5.342], [2.999, 5.58, 9.197], [5.902, 9.385, 12.194], [1.043, 8.726, 6.277], [5.514, 8.046, 9.845], [2.514, 9.02, 5.718], [9.442, 9.755, 8.403], [0.553, 1.914, 9.482], [4.476, 9.098, 7.621], [3.596, 9.503, 10.797], [7.927, 3.803, 6.656], [1.665, 10.028, 12.526], [8.487, 1.21, 6.852], [0.468, 4.599, 10.239], [1.602, 1.176, 10.476], [0.017, 8.71, 9.027], [3.013, 6.158, 14.292], [3.513, 2.834, 6.062], [1.582, 1.082, 12.115], [9.76, 2.683, 11.792], [0.571, 7.324, 5.617], [4.574, 1.642, 6.435], [4.758, 7.742, 8.455], [4.339, 2.494, 12.239], [9.665, 1.943, 10.333], [5.927, 0.085, 9.837], [2.945, 1.768, 12.62], [0.358, 5.767, 6.056], [1.036, 3.421, 9.308], [0.917, 9.005, 10.323], [5.62, 6.753, 7.518], [9.351, 6.058, 8.582], [1.653, 5.69, 10.114], [9.428, 4.969, 9.768], [4.083, 9.208, 6.041], [4.336, 5.199, 10.008], [3.484, 7.1, 13.083], [9.804, 0.37, 7.275], [9.597, 7.439, 9.356], [4.896, 7.964, 5.316], [0.142, 5.61, 7.677], [4.504, 1.344, 8.039], [5.376, 2.257, 13.491], [4.784, 6.502, 12.295], [0.369, 1.413, 7.979], [4.37, 0.25, 5.617], [4.935, 5.102, 11.484], [9.456, 5.36, 5.32], [2.329, 7.533, 12.046], [3.315, 7.041, 8.622], [2.148, 8.997, 11.367], [5.186, 1.898, 15.089], [8.207, 6.273, 7.468], [3.06, 4.377, 6.375], [7.349, 2.369, 7.064], [9.685, 7.679, 19.052], [9.636, 5.193, 24.197], [6.14, 8.0, 24.252], [7.79, 10.078, 20.124], [0.89, 9.151, 23.821], [9.638, 10.443, 24.198], [7.887, 3.9, 23.826], [7.294, 10.4, 14.417], [0.888, 7.681, 22.431], [0.886, 5.156, 22.239], [2.637, 5.193, 24.192], [0.857, 8.958, 18.49], [7.94, 8.599, 18.642], [2.638, 1.317, 22.722], [9.695, 3.767, 20.41], [7.89, 9.15, 23.825], [6.135, 2.75, 24.253], [6.137, 1.314, 22.728], [0.888, 3.901, 23.82], [7.886, 2.429, 22.439], [7.675, 0.855, 18.492], [2.639, 6.567, 22.722], [7.852, 4.816, 20.239], [4.396, 10.406, 22.24], [2.604, 1.039, 20.631], [2.639, 8.003, 24.248], [4.393, 5.157, 22.241], [4.388, 3.9, 23.823], [2.005, 1.692, 16.434], [0.857, 1.104, 18.613], [0.922, 10.298, 20.176], [7.889, 7.68, 22.436], [0.898, 6.32, 18.709], [6.035, 3.722, 20.378], [7.887, 5.154, 22.242], [5.917, 8.153, 18.078], [7.794, 0.435, 16.41], [9.63, 2.37, 18.841], [4.391, 7.681, 22.434], [9.636, 1.314, 22.725], [2.583, 9.032, 20.405], [0.478, 3.817, 18.206], [6.49, 1.928, 16.09], [6.203, 6.219, 20.538], [7.887, 10.404, 22.243], [6.133, 2.353, 18.909], [6.137, 5.191, 24.2], [9.555, 1.116, 20.498], [8.424, 5.993, 18.702], [9.402, 9.685, 16.014], [0.886, 10.406, 22.238], [0.889, 4.863, 20.123], [9.641, 8.002, 24.248], [4.222, 10.326, 20.056], [4.392, 9.151, 23.823], [0.886, 2.43, 22.431], [2.637, 7.698, 18.872], [5.957, 9.124, 19.975], [6.113, 1.084, 20.54], [9.65, 9.126, 20.443], [6.139, 6.564, 22.726], [4.389, 2.431, 22.433], [9.637, 6.566, 22.724], [6.138, 10.441, 24.201], [2.639, 10.443, 24.191], [4.392, 6.543, 18.502], [2.636, 2.753, 24.246], [2.413, 6.977, 16.811], [4.504, 5.128, 20.047], [4.146, 2.836, 15.896], [9.638, 2.752, 24.25], [5.483, 5.263, 14.969], [2.674, 3.862, 19.669], [9.945, 7.283, 16.922], [0.478, 5.688, 16.61], [7.851, 3.406, 18.666], [8.243, 3.127, 12.063], [9.586, 1.529, 16.829], [7.352, 7.48, 14.447], [7.636, 4.362, 11.969], [7.884, 5.779, 17.467], [6.443, 9.497, 16.671], [4.076, 5.917, 16.118], [1.832, 9.54, 15.787], [9.727, 6.346, 20.652], [4.324, 1.33, 18.517], [4.872, 7.701, 16.05], [2.944, 2.8, 17.716], [8.648, 5.06, 16.604], [8.136, 5.483, 12.56], [2.704, 6.299, 20.53], [4.718, 3.91, 18.202], [5.795, 9.223, 14.329], [7.735, 5.625, 14.611], [2.358, 4.512, 16.544], [4.023, 8.49, 13.768], [7.788, 3.862, 14.549], [4.688, 0.334, 14.976], [4.044, 9.097, 18.358], [6.723, 6.368, 17.132], [0.576, 0.041, 16.588]]}, "run_times": ["melt and quench of 2 cells with the learned potential PET-MAD, 64 runs (173 atoms): 2,401 to 6,276 s each on 4 vCPUs (AMD EPYC, Intel Xeon).", "r²SCAN relaxation, 126 runs (173 atoms): 574 to 7,458 s each on 16 vCPUs (AMD EPYC, Intel Xeon).", "HSE06 single point, 4 runs (173 atoms): 693 to 2,666 s each on 16 vCPUs (AMD EPYC, Intel Xeon)."]}